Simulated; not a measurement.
{"formula": "Hf3Ti7Ga3Sb3", "space_group": "P-62m", "property": "optical response and colour of a metal", "method": {"name": "r²SCAN", "program": "dft", "known_error": "In our tests on 21 metals, its reflectance near 633 nm missed the measured one by 4 percentage points in the median, but by 19 to 28 in copper, TiN and AuAl₂, and in an earlier test by 38 in VN."}, "notes": ["The spectrum is that of independent particles, without local fields or spin–orbit coupling. The free electrons' damping isn't calculated, but taken as 0.1 eV. The transitions between bands are smeared by 0.1 eV, and their lifetimes, which would smooth peaks and dips, are left out.", "A reflectance is a flat surface's at normal incidence, and the colour is that of its mirror reflection in daylight. They and ε are means over polarisations. The film is free-standing and has that mean ε, and the sunlight is AM1.5G. The sphere is far smaller than the wavelength, and a value for a range is a mean over photon energy.", "The lowest plasmon is taken as the first energy at which ε₁ rises through zero with an ε₂ under 2, or under 5 if that zero is sharp. The strongest peak of energy loss can lie far higher. Over 8 eV ε₁ often grazes zero, so the plasmon can be many eV wide, and another zero could have counted. Its energy hasn't been tested against measurement."], "structure": {"cell": {"a": 7.964, "c": 5.349}, "sites": [["Hf", "3f", 0.2345, 0, 0], ["Ti", "3g", 0.7423, 0, 0.5], ["Ti", "4h", "1/3", "2/3", 0.2604], ["Ga", "3g", 0.3849, 0, 0.5], ["Sb", "3f", 0.5948, 0, 0]], "relaxed_in": "r²SCAN", "starting_structure": "a calculated one, made by putting other elements into a structure from the Materials Project or the Crystallography Open Database and relaxing it with the learned potential PET-OMat"}, "values": {"unscreened_plasma_energy_of_free_electrons_eV": 2.15, "least_unscreened_plasma_energy_over_polarisations_eV": 1.86, "polarisation_of_plasmon_and_onset": "along c", "lowest_plasmon_eV": 17.64, "interband_onset_eV": null, "reflectance_percent": {"450 nm": 43, "550 nm": 53, "633 nm": 55, "650 nm": 55}, "permittivity_at_633_nm": {"ε1": 0.73, "ε2": 22}, "interband_ε2": {"0.5 eV": 50, "0.75 eV": 32, "1 eV": 32, "1.25 eV": 29, "1.5 eV": 27, "2 eV": 22, "3 eV": 11, "5 eV": 11}, "colour_CIELAB": {"L*": 78, "a*": -1, "b*": 9, "C*": 9}, "sunlight_absorbed_by_an_opaque_piece_percent": 46, "daylight_through_a_10_nm_film_percent": 25, "width_of_hyperbolic_range_eV": 0.0, "absorption_of_a_small_sphere_in_water_um2_per_um3": {"400 to 700 nm": 17, "700 to 1350 nm": 4.5}, "mean_interband_ε2_from_800_to_2500_nm": 32}, "ground_state": {"method": "r²SCAN", "program": "dft", "energy_above_hull_meV_per_atom": 45, "magnetic_order": "none"}, "notes_on_the_results": {"notes": ["The free electrons' plasma energy is 2.15 eV (1.9 across c and 2.6 along c). The plasmon is given for light polarised along c, where the crystal conducts best. That polarisation's ε₁ first rises through zero at 0.82 eV, but with an ε₂ of 31 that is too damped to count as a plasmon. The lowest zero that is sharp, or has little loss, is the plasmon at 17.64 eV.", "Up to 8 eV, the mean ε₂ of the transitions between bands has a local peak of 13 at 5.3 eV. For light polarised along c, the ε₂ of the transitions between bands is already over 1 at 0.3 eV, the lowest energy that is looked at, so no onset is given. A clear window, in which it stays under 1 just above the plasmon, is looked for only where the plasmon lies under 5 eV.", "At 633 nm, by axis, ε is 2.0 + 22i across c and −1.8 + 23i along c. Depending on the polarisation, it reflects 54% across c and 57% along c, a contrast of 3 points.", "Between 0.5 and 5 eV, a small sphere of it in water absorbs with its most prominent peak at 4.48 eV, where its cross-section for each volume is 39 μm² per μm³ and ε is 1.9 + 8.6i for the polarisation that absorbs most. The sphere's plasmon needs ε₁ near −3.5 and a small ε₂.", "From 2.65 eV to 3.44 eV, ε₁ is negative for one polarisation and positive for another, and that is the widest of several such stretches. But to count as hyperbolic it has to be larger in size than ε₂ in both, and no such range is 0.05 eV wide. Within that stretch it comes nearest at 3.28 eV, where ε is 4.5 + 9.8i across c and −1.4 + 12i along c."]}, "run_times": {"this_property": ["r²SCAN single point with independent-particle optics (16 atoms, 288 k-points, 261 bands, k·p interpolation between the k-points): 3.7 min on 4 vCPUs (AMD EPYC)."]}}